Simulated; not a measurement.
{"formula": "CaSb2", "space_group": "Cmcm", "property": "plasma frequency and Fermi velocity", "method": {"name": "r²SCAN+rVV10", "program": "The DFT code and BoltzTraP2 26.3.1", "known_error": "In our tests on 28 metals, its plasma frequencies missed the measured ones by 13% in the median and were mostly too high, most of all in the magnets Fe and FeSn, at 1.7 and 2.6 times the measured."}, "notes": ["BoltzTraP2 interpolated the bands from 10897 irreducible k-points. The sums over the Fermi surface are at 300 K, without spin–orbit coupling. The plasma frequency is Drude's, unscreened. All electrons are taken to have one mean free path λ, which isn't calculated. Correlations that make electrons heavier are left out."], "values": {"plasma_frequency_eV": 4.53, "rms_fermi_velocity_1e5_m_per_s": 9.52, "resistivity_times_mean_free_path_1e-16_ohm_m2": 26.5, "lowest_plasma_frequency_eV": 1.57, "highest_plasma_frequency_eV": 5.92, "resistivity_times_mean_free_path_along_best_axis_1e-16_ohm_m2": 18.0, "resistivity_times_mean_free_path_along_worst_axis_1e-16_ohm_m2": 103}, "structure": {"cell": {"a": 4.602, "b": 17.273, "c": 4.241}, "sites": [["Ca", "4c", 0, 0.1066, 0.25], ["Sb", "4c", 0, 0.4412, 0.25], ["Sb", "4c", 0, 0.7437, 0.25]], "relaxed_in": "r²SCAN+rVV10", "starting_structure": "a calculated one from the Alexandria database"}, "ground_state": {"method": "r²SCAN+rVV10", "program": "dft", "energy_above_hull_meV_per_atom": 0, "magnetic_order": "none"}, "notes_on_the_results": {"notes": ["The plasma frequency is 5.92 eV along a, 4.90 along c and 1.57 along b, with a root mean square of 4.53. On their own k-mesh, these sums have 0.24 states per eV and atom at the Fermi level.", "The resistivity times λ is 18.0 × 10⁻¹⁶ Ω m² along a, 21.0 along c and 103 along b, with a harmonic mean of 26.5."]}, "run_times": {"this_property": ["r²SCAN+rVV10 single point with band energies (6 atoms, 270 k-points, bands at 88 k-points): 15 s on 4 vCPUs (AMD EPYC).", "r²SCAN+rVV10 single point with band energies, 14 runs (6 atoms, 270 k-points): from 7 s (bands at 216 k-points) to 38 s (bands at 2,724 k-points) on 16 vCPUs (AMD EPYC), summing to 4.5 min.", "BoltzTraP2, band interpolation and Boltzmann transport, 4 runs (6 atoms): from 8 s (5 bands, 88 irreducible k-points) to 24 s (6 bands, 1,454 irreducible k-points) on 4 vCPUs (AMD EPYC), summing to 52 s.", "BoltzTraP2, band interpolation and Boltzmann transport, 2 runs (6 atoms, 6 bands): 61 s (3,864 irreducible k-points) and 7.8 min (10,897 irreducible k-points) on 32 vCPUs (AMD EPYC).", "Together these used 6.0 vCPU-hours."]}}